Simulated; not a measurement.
{"formula": "Ca2Ag3Ge", "space_group": "Fmmm", "property": "relaxed structure and formation energy", "method": {"name": "r²SCAN", "program": "dft", "known_error": "On alloys and other crystals with few anions or none in our tests, it missed measured formation enthalpies by 0.05 eV per atom and volumes by 1.5% on average. Its competing phases and elements may have used any of our builds. Put on one zero, their energies agreed within 0.13 meV per atom in nine of ten, but about one magnetic run in fifty ended in another state."}, "notes": ["A learned potential took the relaxation's first steps, and DFT finished it. No distortion of lower symmetry was looked for, except any that an order of spins or orbitals brings, so the crystal may be unstable against one.", "The hull is built from a list of measured and predicted phases of these elements, in the same method. Most of those were relaxed by a learned potential and then loosely by DFT, which in a few left the potential's cell as it was.", "In our tests the cohesive energies of 22 transition metals missed by 0.4 eV per atom on average, and a compound carries its elements' errors in proportion.", "The states at the Fermi level are averaged over about 0.1 eV.", "A label such as Ca1 counts that element's sites, in the structure's order.", "The formation energy is relative to fcc Ca, fcc Ag and diamond Ge.", "Our list of phases has no other structure of this formula, so none was compared."], "values": {"formation_energy_eV_per_atom": -0.338, "energy_above_hull_meV_per_atom": 73, "cohesive_energy_eV_per_atom": 3.11, "band_gap_eV": 0.0, "states_at_fermi_level_per_eV_per_atom": 0.36, "unenhanced_sommerfeld_coefficient_mJ_per_K2_per_mol_of_atoms": 0.85, "density_g_per_cm3": 5.76, "volume_Å3_per_atom": 22.87, "magnetic_order": "none", "dimensions_of_bonding": 3, "is_polar": false, "nearest_neighbours_Å": {"Ag–Ge": 2.59, "Ca–Ag": 3.21}, "neighbours": {"Ca1": "8 Ag (4 at 3.21 and 4 at 3.25 Å), 4 Ge at 3.25 Å and 2 Ca at 3.72 Å", "Ca2": "10 Ag (4 at 3.24, 4 at 3.27 and 2 at 3.30 Å), 2 Ge at 3.28 Å and 2 Ca at 3.62 and 3.81 Å", "Ag1": "1 Ge at 2.63 Å, 2 Ag at 2.73 Å and 6 Ca (4 at 3.21 and 2 at 3.30 Å)", "Ag2": "1 Ge at 2.59 Å, 2 Ag at 2.73 Å and 6 Ca (2 at 3.24, 2 at 3.25 and 2 at 3.27 Å)", "Ge": "3 Ag (2 at 2.59 and 1 at 2.63 Å) and 6 Ca (4 at 3.25 and 2 at 3.28 Å)"}, "lowest_mixture_of_other_formulas": [{"formula": "Ca6Ag3Ge5", "space_group": "Cm", "share_of_atoms": 0.467, "formation_energy_eV_per_atom": -0.612, "structure_is_from": "the Materials Project"}, {"formula": "Ca2Ag7", "space_group": "Cmcm", "share_of_atoms": 0.4, "formation_energy_eV_per_atom": -0.218, "structure_is_from": "the Materials Project"}, {"formula": "CaAg2", "space_group": "Imma", "share_of_atoms": 0.133, "formation_energy_eV_per_atom": -0.28, "structure_is_from": "the Materials Project"}], "energy_above_that_mixture_meV_per_atom": 73}, "structure": {"cell": {"a": 7.436, "b": 9.169, "c": 16.102}, "sites": [["Ca", "8f", 0.25, 0.25, 0.25], ["Ca", "8g", 0.2437, 0, 0], ["Ag", "8i", 0, 0, 0.171], ["Ag", "16m", 0, 0.2433, 0.4153], ["Ge", "8i", 0, 0, 0.3341]], "relaxed_in": "r²SCAN", "before_relaxation": {"source": "a calculated one from the Alexandria database", "space_group": "Fmmm", "cell": {"a": 7.326, "b": 9.327, "c": 16.32}, "sites": [["Ca", "8f", 0.25, 0.25, 0.25], ["Ca", "8g", 0.2438, 0, 0], ["Ag", "8i", 0, 0, 0.1711], ["Ag", "16m", 0, 0.243, 0.4151], ["Ge", "8i", 0, 0, 0.3343]]}}, "notes_on_the_results": {"notes": ["No lower state came from starting with parallel or opposed spins."]}, "run_times": {"relaxation_and_ground_state": ["The learned potential PET-MAD, first guess at the structure, which DFT may not use (12 atoms): 12 s on 4 vCPUs (AMD EPYC).", "r²SCAN single point, 7 runs (12 atoms): from 18 s (128 k-points, light settings) to 58 s (128 k-points, spin-polarised, light settings) on 4 vCPUs (Intel Xeon), summing to 3.8 min.", "r²SCAN single point, 5 runs: from 16 s (12 atoms, 320 k-points) to 46 s (24 atoms, 64 k-points, spin-polarised, light settings) on 16 vCPUs (Intel Xeon), summing to 2.2 min.", "r²SCAN relaxation (12 atoms, 189 k-points, 5 steps): 23 s on 16 vCPUs (Intel Xeon).", "r²SCAN single point with band energies (12 atoms, 189 k-points, bands at 147 k-points): 17 s on 16 vCPUs (AMD EPYC).", "Together these used 62 vCPU-minutes."]}}